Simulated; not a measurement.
{"formula": "NdBi2O4I", "space_group": "P4/mmm", "property": "point defect", "of": {"defect": "Pb on Bi's site"}, "method": {"name": "HSE06 supercell at one k-point, with the atoms held where r²SCAN left them after a search in PBEsol, and corrected for its size", "program": "VASP 6.6.1, with our DFT code for the band gap and the permittivities, and pydefect 0.10.1 for the correction", "known_error": "Only two deep acceptors' levels were checked, which were 0.06 and 0.13 eV deeper than measured; it binds localised holes less deeply than our study in r²SCAN, by up to 2 eV in the widest gaps."}, "notes": ["Charges from +1 to −1 were calculated, in a supercell of 64 atoms whose images lie 11.3 Å apart. There, at one mean-value k-point, away from Γ, VASP relaxed seven defect structures with PBEsol, and then, with r²SCAN, the best at each charge that the defect held. A relaxation stops, often at its first step in the second functional, once it is predicted to gain under 4 meV more in the first or 8 meV in the second, and that gain is counted. One that runs out of steps may have up to 50 meV left. The size correction (after Kumagai and Oba) uses a static permittivity of 17 to 37 by axis.", "Spin–orbit coupling is left out, and could move a level in the 6p shell of Pb by half an eV or more, though hardly one in its 6s shell.", "Only the nearest neighbours are listed, so longer bonds may be left out.", "The remaining notes are on the crystal's structure and ground state.", "Nd is calculated as trivalent, with its 4f electrons held in the core, so their moment and levels are left out. Its PAW file is pslibrary's, regenerated with an added f projector that was set by agreement with VASP.", "The gap in r²SCAN is typically 20 to 30% too narrow, by our tests.", "With spin–orbit coupling a gap in r²SCAN is usually too narrow, so it needn't be nearer the real one than the gap without.", "The ground state's values with spin–orbit coupling are our DFT code's without it, plus the changes that VASP finds in r²SCAN, since our DFT code can't add it with our PAW files that hold 4f electrons in the core."], "caution": "Some of these results are doubtful; see the notes after them.", "values": {"host_band_gap_eV": 2.04, "stable_charges": [0, -1], "further_charges_may_be_stable": true, "transition_levels": [{"charges": "0/-1", "above_valence_band_eV": null, "below_conduction_band_eV": null}]}, "structure": {"cell": {"a": 3.978, "c": 9.744}, "sites": [["Nd", "1a", 0, 0, 0], ["Bi", "2h", 0.5, 0.5, 0.2587], ["O", "4i", 0, 0.5, 0.1499], ["I", "1b", 0, 0, 0.5]], "relaxed_in": "r²SCAN", "starting_structure": "a measured one from the Crystallography Open Database"}, "ground_state": {"method": "r²SCAN", "program": "our DFT code", "energy_above_hull_meV_per_atom": 0, "magnetic_order_without_4f_moments": "none"}, "notes_on_the_results": {"notes": ["VASP then ran HSE06 on four of the defect's structures and on the perfect cell, with the atoms held. Those are the states that were stable in r²SCAN or might become so, and the hybrid hasn't tested any other charge. The valence-band top is the perfect cell's highest level, moved by r²SCAN's step from its k-point to the true top, and the gap of 2.0 eV is HSE06's by our DFT code. These values leave out spin–orbit coupling, which narrows the ground state's gap by 0.34 eV. The 4f electrons of Nd are held in the core, so any band edge, level or trapping that they would bring is left out.", "As the Fermi level rises through the gap, the defect's charge goes from 0 to −1. (0/−1) isn't settled: at a charge of 0, the study in r²SCAN, with self-interaction taken out, traps its hole, and the hybrid binds it less than that study does, and by under 0.6 eV if at all, on a structure from that study. Whatever that state's energy, the charges +1 and −1 cross 0.06 eV above the valence-band top and 1.98 eV below the conduction-band bottom, so the acceptor level is at least that deep. It isn't known whether the defect can turn positive.", "Counting from the valence-band top, the study from r²SCAN's energies, in the same gap, has (+1/0) unsettled at 0.14 eV; (0/−1) at 0.38 eV. That study's energy at a charge of 0 isn't plain r²SCAN's, whose self-interaction tends to spread a carrier. The trapped hole's energy is taken from its orbital, as calculated in the same structure without that carrier.", "At a charge of −1, it has 4 O at 2.40 Å, where Bi had 4 O at 2.25 Å.", "At a charge of +1, HSE06 leaves a force of 0.8 eV/Å, net of any in the perfect cell, on an atom of a localised state that misses being stable by 0.02 eV, so that state might gain up to some tenths of an eV by relaxing. With self-interaction taken out, the study in r²SCAN traps a hole 0.38 eV from the valence-band top, at a charge of 0. Methods can differ by half an eV or more on such a carrier, even on one structure.", "These further numbers aren't settled. A state at a charge of 0 isn't counted, since a carrier is bound less than in r²SCAN with its self-interaction taken out. If it is counted, then by HSE06's own states, at +1, 0 and −1, (0/−1) lies 0.13 eV above the valence-band top.", "The remaining notes are on the crystal's structure and ground state.", "The ground state's band edges weren't searched for again with spin–orbit coupling, so its gap with that may be too wide."]}, "run_times": {"this_property": ["Our DFT code, r²SCAN single point, 2 runs (8 atoms): 6 s (64 k-points) and 10 s (256 k-points) on 4 vCPUs (Intel Xeon).", "Our DFT code, HSE06 single point with band energies (8 atoms, 64 k-points, bands at 1 k-point): 30 s on 16 vCPUs (Intel Xeon).", "Our DFT code, r²SCAN single point with band energies (8 atoms, 150 k-points, bands at 4 k-points): 7 s on 4 vCPUs (Intel Xeon).", "Our DFT code, r²SCAN DFPT Γ-point phonons, permittivity and Born charges with their ground state (8 atoms, 100 k-points, 400-point k-mesh for the field's response in a reduced basis, 864-point k-mesh for the sum of the electric susceptibility): 2.0 min on 16 vCPUs (AMD EPYC).", "pydefect, finite-size charge corrections, 15 runs: 2 to 5 s each on 4 vCPUs, summing to 40 s.", "Its runs, timed or not, include those on the perfect crystal, and the semilocal search for the defect's structures."]}}